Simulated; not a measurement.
{"formula": "K2TiSi3O9", "space_group": "R3", "property": "Pockels effect", "method": {"name": "r²SCAN perturbation theory for χ⁽²⁾, the Raman tensors, the Born charges and the vibrations at Γ, in a clamped cell at 0 K and at low optical frequency", "program": "The DFT code, with our own scripts for combining those by Veithen, Gonze and Ghosez's formula", "known_error": "In our tests on ten bulk crystals with gaps over 1.5 eV in r²SCAN, a main entry was typically 16% from the measured one and 0.6 to 1.3 times it, but three or four times off against films of AlN and GaN, and other entries were rougher."}, "notes": ["r is in Voigt's notation, with x along a and z along c. Symmetry gives the entries that aren't listed, and all change sign in the inverted crystal.", "Each largest value is over all polarisations of the light and directions of the field. The field's sense, which isn't given, is the one that makes r positive, and its parts' signs follow that.", "A field E changes the refractive index n by −n³rE/2.", "The remaining notes are on the crystal's structure and ground state.", "In a wide-gap oxide of Ti, V, Nb, Ta, Mo or W, the gap in r²SCAN is typically 0 to 15% below the measured edge of absorption, by our tests."], "structure": {"cell": {"a": 10.049, "c": 14.774}, "sites": [["K", "3a", 0, 0, 0], ["K", "9b", 0.0054, 0.7733, 0.5002], ["Ti", "3a", 0, 0, 0.2759], ["Ti", "3a", 0, 0, 0.758], ["Si", "9b", 0.0696, 0.3445, 0.3305], ["Si", "9b", 0.1189, 0.35, 0.8298], ["O", "9b", 0.0325, 0.3564, 0.2235], ["O", "9b", 0.045, 0.1763, 0.3516], ["O", "9b", 0.0783, 0.8943, 0.8352], ["O", "9b", 0.0885, 0.3867, 0.7255], ["O", "9b", 0.179, 0.1272, 0.1967], ["O", "9b", 0.1848, 0.092, 0.6827]], "relaxed_in": "r²SCAN", "starting_structure": "a measured one from the Crystallography Open Database"}, "values": {"largest_r_pm_per_V": 2.39, "largest_n3r_pm_per_V": 11.5, "largest_n3r_over_the_permittivity_along_the_field_pm_per_V": 1.23, "of_the_largest_r": {"light_polarised": "at θ = 70° from z and φ = 28° from x", "field": "at θ = 87° from z and φ = −53° from x", "electrons_part_pm_per_V": 0.72, "ions_part_pm_per_V": 1.66, "clamped_permittivity_along_the_field": 9.28, "vibrations_that_give_most": [{"frequency_cm-1": 368, "part_pm_per_V": 0.28, "kinetic_energy": "88% on O"}, {"frequency_cm-1": 64, "part_pm_per_V": 0.23, "kinetic_energy": "80% on K and 15% on O"}]}, "r_pm_per_V": {"r11": -2.06, "r33": 1.08, "r41": -0.86, "r13": -0.28, "r51": -0.14, "r22": 0.12}, "electrons_parts_pm_per_V": {"r11": -0.79, "r33": 0.34, "r41": 0.0, "r13": -0.22, "r51": -0.23, "r22": -0.08}, "ions_parts_pm_per_V": {"r11": -1.28, "r33": 0.74, "r41": -0.86, "r13": -0.06, "r51": 0.09, "r22": 0.19}, "refractive_indices_for_light_polarised": {"across c": 1.694, "along c": 1.638}}, "ground_state": {"method": "r²SCAN", "program": "dft", "energy_above_hull_meV_per_atom": 5, "magnetic_order": "none"}, "notes_on_the_results": {"notes": ["The electrons' response keeps r²SCAN's own gap, which is about 4.0 eV on its k-mesh, though a mesh can miss the band edges. The cell is clamped, as above its acoustic resonances, so the part that a piezoelectric strain adds is left out.", "The product n³r is largest for about the same light and field as r.", "The ratio of n³r to the clamped permittivity along the field is largest for about the same light and field as r.", "The remaining notes are on the crystal's structure and ground state.", "The crystal lies 5 meV per atom above another structure of this formula, a measured one (COD 9007381) in space group P6_3/m."]}, "run_times": {"this_property": ["r²SCAN DFPT Raman tensors and χ⁽²⁾ with their ground state (30 atoms, 2×2×2 k-mesh, 3×3×3 k-mesh for the density and further k-points of its own for the field's response): 95 s on 16 vCPUs (AMD EPYC).", "r²SCAN DFPT Γ-point phonons, permittivity and Born charges with their ground state (30 atoms, 3×3×3 k-mesh, further k-points of its own for the field's response): 70 s on 16 vCPUs (Intel Xeon).", "Together these used 44 vCPU-minutes."]}}